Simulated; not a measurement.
{"material": "amorphous Al₇₉Ti₂₁ oxide", "family": "silicate glasses and oxynitrides", "design": {"base": "Al", "second": "Ti", "second_percent": 21, "third": null, "third_percent": 0, "fourth": null, "fourth_percent": 0, "nitrogen": 0}, "nominal_atomic_percent": {"Al": 30.33, "O": 61.61, "Ti": 8.06}, "method": "The learned potential PET-MAD-S 1.6 cooled 6 melts of about 99 atoms (starting temperature 2800 to 3600 K) at 62 to 79 K/ps, with its pressure corrected to DFT's, to 45% of their starting temperature, and then to 300 K in a few ps. r²SCAN+rVV10 then relaxed each glass's atoms and volume at 0 K. Springs kept the hot anions from pairing. So fast a quench leaves more disorder than a real glass has, and the composition may really crystallise or unmix. VASP then calculated the cells in r²SCAN+rVV10 at one k-point, without spin. A cell counts as relaxed if no force is over 0.15 eV/Å. A learned potential proposes how the ions follow a strain or a field, and directions in which it slides are pinned. That can leave one cell's modulus a fifth too high. The moduli are Voigt's averages, an upper bound. Neighbours are counted within 1.32 times the cation's usual distance to its three nearest anions, and their means are over the cations. The mean bond length averages each kind of bond's median. The formation energy is from the elements' crystals and molecules, whose runs had their own cutoff and k-meshes, with no correction. The electrons' responses are plain r²SCAN's. The spectrum is of independent electrons on a finer mesh, with the empty bands raised by HSE06's shift. Tauc's line is fitted where α is 30,000 to 200,000 per cm, and no gap is given where it ends well below the cells' lowest transitions. The index is at 633 nm, from ε∞ in a finite field, with that spectrum's dispersion.", "check_against_measurements": {"summary": "Against measurements on dense films and bulk glasses of oxides and oxynitrides, this method's mean error, and its root-mean-square error in a change, were: density 1% low and 5% (45 cases); Young's modulus 18% low and 21% (29 cases); index 1% high and 3% (34 cases); dielectric constant κ 3% low and 37% (76 cases); Tauc gap 13% low and 23% (31 cases, and 1 with no value). Over amorphous materials of all sorts, they were 1% high and 2% for 50 bond lengths, and 1% high and 13% for 53 coordination numbers. No formation energy or thermal conductivity was compared.", "properties": {"density": {"bar": "met", "least_change_taken_as_resolved": "12%"}, "Young's modulus": {"bar": "missed, with an error in a change of 21% (23% among films), against a bar of 11% and 64% for predicting no change", "least_change_taken_as_resolved": "26%"}, "refractive index": {"bar": "missed, with an error in a change of 4.1% among films, against a bar of 3.5% and 19% for predicting no change", "least_change_taken_as_resolved": "7%"}, "dielectric constant κ": {"bar": "missed, with an error in a change of 37% (45% among films), against a bar of 15% and 90% for predicting no change", "least_change_taken_as_resolved": "45%"}, "Tauc gap": {"bar": "missed, with an error in a change of 23%, against a bar of 9% and 39% for predicting no change", "least_change_taken_as_resolved": "26%"}, "mean bond length": {"bar": "missed, with an error in a change of 2.7% among films, against a bar of 2% and 22% for predicting no change", "least_change_taken_as_resolved": "4%"}, "mean coordination number": {"bar": "missed, with an error in a change of 13% (15% among films), against a bar of 10% and 69% for predicting no change", "least_change_taken_as_resolved": "17%"}}}, "density_g_per_cm3": {"mean": 3.378, "standard_error": 0.041, "cells": 6}, "youngs_modulus_gpa": {"mean": 152.45, "standard_error": 6.582, "cells": 6}, "refractive_index": {"mean": 1.847, "standard_error": 0.01, "cells": 4}, "static_dielectric_constant": {"mean": 11.532, "standard_error": 0.289, "cells": 4}, "tauc_gap_ev": {"mean": 4.441, "standard_error": 0.061, "cells": 4}, "mean_coordination": {"mean": 4.89, "standard_error": 0.043, "cells": 6}, "mean_bond_length_angstrom": {"mean": 1.847, "standard_error": 0.002, "cells": 6}, "formation_energy_ev_per_atom": {"mean": -3.24, "standard_error": 0.005, "cells": 6}, "reuss_lower_bound_on_youngs_modulus_gpa": 138.702, "neighbours": {"Al": {"O": {"number": 4.767, "median_distance_angstrom": 1.821}}, "O": {"Al": {"number": 2.344, "median_distance_angstrom": 1.821}, "Ti": {"number": 0.702, "median_distance_angstrom": 1.933}}, "Ti": {"O": {"number": 5.354, "median_distance_angstrom": 1.933}}}, "spectrum": {"note": "Near and below the gap it includes the defect states that so fast a quench leaves.", "photon_energy_ev": [3.4, 3.9, 4.4, 4.9, 5.4, 5.9, 6.4, 6.9, 7.4], "epsilon_2": [0.0, 0.0, 0.013, 0.222, 0.884, 1.701, 2.071, 2.009, 2.158]}, "notes_on_the_results": {"remarks": ["HSE06's highest filled and lowest empty levels at Γ, which may be a defect's, lie 4.33, 4.09, 4.55, 4.48 eV apart in the cells. It puts the six levels on each side of the gap 1.31 eV further apart, on average, than r²SCAN does.", "Tauc's line is fitted to the cells' mean r²SCAN spectrum of independent electrons, raised by that much, where α is 30,000 to 200,000 cm⁻¹. α first reaches 10,000 cm⁻¹ at 4.70 eV and 100,000 cm⁻¹ at 5.40 eV.", "The cells' own indices are 1.855, 1.832, 1.829, 1.873, and those cells' mean density is 3.395 g/cm³."]}, "run_times": ["melt and quench on the learned potential PET-MAD-S 1.6 (with VASP's single points, to correct its pressure), 6 runs (99 atoms): 5,921 to 7,774 s each on 4 vCPUs (AMD EPYC, Intel Xeon).", "r²SCAN+rVV10 relaxation in VASP, 6 runs (99 atoms): 251 to 906 s each on 16 vCPUs (AMD EPYC, Intel Xeon).", "r²SCAN response to a field in VASP, 4 runs (99 atoms): 736 to 1,298 s each on 16 vCPUs (AMD EPYC).", "r²SCAN+rVV10 force constants in VASP, 4 runs (99 atoms): 446 to 760 s each on 16 vCPUs (AMD EPYC).", "r²SCAN+rVV10 elastic constants in VASP, 6 runs (99 atoms): 603 to 1,021 s each on 16 vCPUs (AMD EPYC, Intel Xeon).", "HSE06 levels in VASP, 4 runs (99 atoms): 132 to 242 s each on 16 vCPUs (AMD EPYC).", "r²SCAN optical spectrum in VASP, 4 runs (99 atoms): 271 to 696 s each on 16 vCPUs (AMD EPYC, Intel Xeon)."]}